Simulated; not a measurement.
{"formula": "Ce3PuO8", "space_group": "Cmmm", "property": "band gap", "method": {"name": "HSE06, without phonons or spin–orbit coupling", "program": "dft", "known_error": "We have no test on such magnets, and in our tests on four magnetic dioxides of actinides HSE06 missed the measured gap by 0.3 eV on average."}, "notes": ["The least direct gap is taken within one spin.", "Spin–orbit coupling, which is left out, splits a partly filled f shell, and may change this gap markedly.", "Coordinates of k are in the reciprocal axes of the conventional cell.", "The remaining notes are on the crystal's structure and ground state.", "A partly filled 5f shell has several states in r²SCAN, and a calculation can end in one that is up to 0.1 eV per atom above the lowest, with another gap and another ranking of the magnetic orders.", "r²SCAN puts the filled 5f levels of plutonium too high and the empty ones too low, so the real gap may be much wider than r²SCAN's, as it was by 1.5 to 2 eV in our tests of three dioxides.", "r²SCAN can choose the wrong magnetic order, or give one to a crystal that really has none."], "caution": "Some of these results are doubtful; see the notes after them.", "values": {"band_gap_eV": 2.64, "gap_type": "indirect", "valence_top_at": "zone-boundary point k = (0, 1, 0)", "conduction_bottom_at": "zone-boundary point k = (0, 1, 0.5)", "least_direct_gap_eV": 2.71, "least_direct_gap_at": "Γ", "band_gap_with_spin_orbit_eV": null}, "structure": {"cell": {"a": 7.667, "b": 10.878, "c": 3.835}, "sites": [["Ce", "2a", 0, 0, 0], ["Ce", "4f", 0.25, 0.25, 0.5], ["Pu", "2b", 0.5, 0, 0], ["O", "4j", 0, 0.1249, 0.5], ["O", "4j", 0, 0.375, 0.5], ["O", "8p", 0.2473, 0.376, 0]], "relaxed_in": "r²SCAN", "starting_structure": "a calculated one, made by putting other elements into a structure from the Materials Project or the Crystallography Open Database and relaxing it with the learned potential PET-OMat"}, "ground_state": {"method": "r²SCAN", "program": "dft", "energy_above_hull_meV_per_atom": 4, "band_gap_eV": 0.96, "band_gap_with_spin_orbit_eV": 0.7, "magnetic_order": "ferromagnetic"}, "notes_on_the_results": {"notes": ["Both edges belong to the majority spin.", "HSE06's state is the lower of two that were found with the d or f orbitals filled differently, by 56 meV per atom.", "HSE06 with spin–orbit coupling isn't set up here for magnets. The change that the coupling makes in r²SCAN would leave a gap of 2.38 eV, but what it does to this partly filled shell there needn't hold in HSE06.", "The remaining notes are on the crystal's structure and ground state.", "The ground state's moments on plutonium are the spins alone, without the orbital moments that spin–orbit coupling brings. The real moments on plutonium, and their order, may be quite different, or they may vanish."]}, "run_times": {"this_property": ["HSE06 single point with band energies, 2 runs (12 atoms, 54 k-points, bands at 8 k-points, spin-polarised): 3.8 to 5.2 min each on 16 vCPUs.", "PBEsol+U single point, 2 runs (12 atoms, 16 k-points, spin-polarised): 12 s each on 4 vCPUs.", "PBEsol+U search for the lowest filling of the orbitals (12 atoms, 16 k-points, spin-polarised, light settings): 2.0 min on 4 vCPUs (Intel Xeon Platinum 8259CL).", "Together these used 2.5 vCPU-hours."]}}